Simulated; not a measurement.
{"series": "Core levels after adsorption of H2O on amorphous Al₂O₃", "what_changes": "how the surface is ended", "about": "These values are gathered from the members' own records, and the series may have further members that aren't given here. A pair of members is compared in the methods that have both. The methods disagree on it if two put it in opposite orders, each by more than any stated margin, and it's otherwise too close to tell if one is within that margin. Signs are counted likewise. A percentage is null where the mean size is within the margin. Agreement between methods doesn't show that they're right.", "quantities": [{"quantity": "O 1s binding energy from the clean face's vacuum level, in eV", "methods_and_checks": ["Plane-wave PAW DFT in VASP 6.6.1, as the difference of total energies with and without a core hole, corrected on a surface for the hole's periodic images. Each functional takes the same structure, which r²SCAN+rVV10 in our DFT code relaxed, mostly from a learned potential's proposal. Each element's binding energies are tied to one measured line, so the functionals' agreement on their size shows little, and it's their changes between members that test them. The runs have a frozen core, and on our test molecules r²SCAN's 2p shifts of Al, Si, P and S were on average 6 to 7% larger than all-electron PySCF's, by up to 0.6 eV, and some metals' were off by as large a share or more. A small shift whose initial- and final-state parts nearly cancel can be off by a larger one. A member with unlike atoms of an element gives the sort that its note names. Unless the quantity names an element, that atom can be of another element from one member to the next, as the one that binds comes first. Outside metals each face has its own zero, its vacuum level, so a change of binding energy between faces includes that of their potentials, and spectra wouldn't show it as it stands. Members can differ in their site and coverage, and their own records have the known errors."], "members": [{"member": "bare amorphous Al₂O₃", "note": "1s of O in H2O, bonded to 2 H, and to Al of the surface", "r²SCAN": 540.05, "HSE06": 540.03, "PBEsol": 539.89}, {"member": "amorphous Al₂O₃ with 7.2 F per nm²", "note": "1s of O in H2O, bonded to 2 H, and to Al of the surface; its sort is unchecked against measurements", "r²SCAN": 541.71, "HSE06": 541.73, "PBEsol": 541.57}, {"member": "amorphous Al₂O₃ with 7.2 OH per nm²", "note": "1s of O in H2O, bonded to 2 H, and to Al of the surface", "r²SCAN": 538.23, "HSE06": 538.2, "PBEsol": 538.08}], "agreement": {"margin": 0.1, "all methods": {"on_each_member's_sign": {"agree": 3, "disagree": 0}, "on_each_pair's_order": {"agree": 3, "disagree": 0}}, "HSE06 against r²SCAN": {"on_each_member's_sign": {"agree": 3, "disagree": 0}, "on_each_pair's_order": {"agree": 3, "disagree": 0}, "mean_difference": -0.01, "mean_absolute_difference_as_percent_of_the_mean_size": 0.0, "mean_absolute_difference_in_changes_between_members_as_percent_of_their_mean_size": 1.4}, "PBEsol against r²SCAN": {"on_each_member's_sign": {"agree": 3, "disagree": 0}, "on_each_pair's_order": {"agree": 3, "disagree": 0}, "mean_difference": -0.15, "mean_absolute_difference_as_percent_of_the_mean_size": 0.0, "mean_absolute_difference_in_changes_between_members_as_percent_of_their_mean_size": 0.6}}}, {"quantity": "shift from free H2O's O bonded to 2 H, in eV", "methods_and_checks": ["Plane-wave PAW DFT in VASP 6.6.1, as the difference of total energies with and without a core hole, corrected on a surface for the hole's periodic images. Each functional takes the same structure, which r²SCAN+rVV10 in our DFT code relaxed, mostly from a learned potential's proposal. Each element's binding energies are tied to one measured line, so the functionals' agreement on their size shows little, and it's their changes between members that test them. The runs have a frozen core, and on our test molecules r²SCAN's 2p shifts of Al, Si, P and S were on average 6 to 7% larger than all-electron PySCF's, by up to 0.6 eV, and some metals' were off by as large a share or more. A small shift whose initial- and final-state parts nearly cancel can be off by a larger one. A member with unlike atoms of an element gives the sort that its note names. Unless the quantity names an element, that atom can be of another element from one member to the next, as the one that binds comes first. Outside metals each face has its own zero, its vacuum level, so a change of binding energy between faces includes that of their potentials, and spectra wouldn't show it as it stands. Members can differ in their site and coverage, and their own records have the known errors."], "members": [{"member": "bare amorphous Al₂O₃", "note": "1s of O in H2O, bonded to 2 H, and to Al of the surface; counted from free H2O's O bonded to 2 H", "r²SCAN": 0.15, "HSE06": 0.13, "PBEsol": -0.01}, {"member": "amorphous Al₂O₃ with 7.2 F per nm²", "note": "1s of O in H2O, bonded to 2 H, and to Al of the surface; counted from free H2O's O bonded to 2 H; its sort is unchecked against measurements", "r²SCAN": 1.82, "HSE06": 1.83, "PBEsol": 1.67}, {"member": "amorphous Al₂O₃ with 7.2 OH per nm²", "note": "1s of O in H2O, bonded to 2 H, and to Al of the surface; counted from free H2O's O bonded to 2 H", "r²SCAN": -1.67, "HSE06": -1.7, "PBEsol": -1.82}], "agreement": {"margin": 0.1, "all methods": {"on_each_member's_sign": {"agree": 2, "disagree": 0, "too_close_to_tell": 1}, "on_each_pair's_order": {"agree": 3, "disagree": 0}}, "HSE06 against r²SCAN": {"on_each_member's_sign": {"agree": 3, "disagree": 0}, "on_each_pair's_order": {"agree": 3, "disagree": 0}, "mean_difference": -0.0133, "mean_absolute_difference_as_percent_of_the_mean_size": 1.6, "mean_absolute_difference_in_changes_between_members_as_percent_of_their_mean_size": 1.1}, "PBEsol against r²SCAN": {"on_each_member's_sign": {"agree": 2, "disagree": 0, "too_close_to_tell": 1}, "on_each_pair's_order": {"agree": 3, "disagree": 0}, "mean_difference": -0.153, "mean_absolute_difference_as_percent_of_the_mean_size": 12.6, "mean_absolute_difference_in_changes_between_members_as_percent_of_their_mean_size": 0.3}}}, {"quantity": "shift from the substrate's own line, of a surface atom that the species has changed, in eV", "methods_and_checks": ["Plane-wave PAW DFT in VASP 6.6.1, as the difference of total energies with and without a core hole, corrected on a surface for the hole's periodic images. Each functional takes the same structure, which r²SCAN+rVV10 in our DFT code relaxed, mostly from a learned potential's proposal. Each element's binding energies are tied to one measured line, so the functionals' agreement on their size shows little, and it's their changes between members that test them. The runs have a frozen core, and on our test molecules r²SCAN's 2p shifts of Al, Si, P and S were on average 6 to 7% larger than all-electron PySCF's, by up to 0.6 eV, and some metals' were off by as large a share or more. A small shift whose initial- and final-state parts nearly cancel can be off by a larger one. A member with unlike atoms of an element gives the sort that its note names. Unless the quantity names an element, that atom can be of another element from one member to the next, as the one that binds comes first. Outside metals each face has its own zero, its vacuum level, so a change of binding energy between faces includes that of their potentials, and spectra wouldn't show it as it stands. Members can differ in their site and coverage, and their own records have the known errors."], "members": [{"member": "bare amorphous Al₂O₃", "note": "2p3/2 of surface Al bonded to 4 O, and to O of the species", "r²SCAN": 0.37, "HSE06": 0.38, "PBEsol": 0.35}, {"member": "amorphous Al₂O₃ with 7.2 F per nm²", "note": "2p3/2 of surface Al bonded to F and 4 O, and to O of the species; its sort is unchecked against measurements", "r²SCAN": 0.75, "HSE06": 0.73, "PBEsol": 0.68}, {"member": "amorphous Al₂O₃ with 7.2 OH per nm²", "note": "2p3/2 of surface Al bonded to 5 O, and to O of the species", "r²SCAN": 0.09, "HSE06": 0.09, "PBEsol": 0.07}], "agreement": {"margin": 0.1, "all methods": {"on_each_member's_sign": {"agree": 2, "disagree": 0, "too_close_to_tell": 1}, "on_each_pair's_order": {"agree": 3, "disagree": 0}}, "HSE06 against r²SCAN": {"on_each_member's_sign": {"agree": 2, "disagree": 0, "too_close_to_tell": 1}, "on_each_pair's_order": {"agree": 3, "disagree": 0}, "mean_difference": -0.00333, "mean_absolute_difference_as_percent_of_the_mean_size": 2.5, "mean_absolute_difference_in_changes_between_members_as_percent_of_their_mean_size": 4.5}, "PBEsol against r²SCAN": {"on_each_member's_sign": {"agree": 2, "disagree": 0, "too_close_to_tell": 1}, "on_each_pair's_order": {"agree": 3, "disagree": 0}, "mean_difference": -0.0367, "mean_absolute_difference_as_percent_of_the_mean_size": 9.1, "mean_absolute_difference_in_changes_between_members_as_percent_of_their_mean_size": 7.6}}}]}